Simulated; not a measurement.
{"material": "amorphous SiO₂/largely crystalline HfO₂ with an oxide layer of 75% Dy and 25% Ti", "family": "dipole layers between amorphous silica and largely crystalline hafnia", "design": {"dopant": "Dy", "codopant": "Ti", "share": 25}, "added_cations_1e14_per_cm2": {"Dy": 5.44, "Ti": 1.81}, "method": "Learned potentials made this structure. NEP89 quenched the two films, and PET-MAD relaxed them, and then, with every mass set to 25 u, melted the middle of the stack at 5000 K, held it at 3200 K for 4.5 ps, cooled it to 1400 K in 9 ps and then to 100 K, and relaxed it. r²SCAN in our DFT code at 500 eV (PAW, Γ point, dipole correction) then relaxed it for up to 12 steps, towards 0.12 eV/Å. Atoms tagged 0 stayed where the potentials put them, and those tagged 2 moved as one body. The undoped stacks' and crystalline oxides' values were calculated beforehand in our DFT code, with the same PAW files. A threshold shift is the vacuum step of a blank, which is the same stack with a layer of HfO₂, less this stack's. The learned potential is poor for open 4f shells, so it melted Y in place of Dy, and only the DFT relaxation tells the two apart. There Dy is trivalent, with its 4f electrons held in the core, so their levels are left out of the gap.", "check_against_measurements": "This method missed its check: for six elements, differences between mean shifts were 0.32 V off, where 0.25 was allowed and predicting no change gives 0.44. That supports a large change's direction, and not its size. The other quantities are unchecked. Measured with Dy alone, in other stacks: about −0.25 V from a 1 nm cap, of which an unknown share reached the interface (Van Elshocht et al., Journal of Vacuum Science and Technology B 27, 209, 2009). Measured with Ti alone, in other stacks: about +0.25 V for 1 nm of its oxide (Maeng et al., Applied Physics Letters 96, 082905, 2010).", "limits": "There is no silicon channel, gate metal or fixed charge, and the layer was put at the interface by hand. The potentials have no explicit long-range electrostatics. PET-MAD's energies favour large dipoles more than r²SCAN's do, so it probably exaggerates differences between layers. The slab's free faces can set its gap. The melt's height is fixed by an assumed volume for each oxide, which the added thickness mostly repeats.", "note": "This is one small glass. Its step scatters from glass to glass by 0.6 to 1.2 V, depending on the layer, so only the mean of many is a prediction. A state's shares are as our DFT code divides it among the atoms, and another division would give other shares.", "caution": "Some of these results are doubtful; see the notes after them.", "zero_of_the_shifts": "The blank only adds HfO₂ to HfO₂, which should shift nothing, yet its vacuum step lies 0.26 ± 0.05 V from that of the stack with no layer, for an unknown cause. So the zero of these shifts is unsure by about that much, and those from the blank were mostly more negative than the measured ones. This layer's mean shift is negative from the blank and positive from the stack with no layer, so the calculation doesn't show which way it moves a threshold.", "threshold_shift_of_all_cells_V": {"mean": -0.188, "standard_error": 0.069, "cells": 127, "mean_from_the_stack_with_no_layer": 0.077}, "r2SCAN": {"vacuum_step_hafnia_less_silica_eV": -1.218, "slab_gap_eV": 3.805, "highest_filled_state_shares": {"Si": 0.03, "O": 0.93, "Hf": 0.0, "Dy": 0.02, "Ti": 0.01}, "lowest_empty_state_shares": {"Si": 0.01, "O": 0.19, "Hf": 0.02, "Dy": 0.02, "Ti": 0.77}, "threshold_shift_V": -0.023, "largest_force_left_eV_per_angstrom": 0.083, "dopants": {"Dy": {"effective_coordination_number": 4.98, "oxygen_bond_angstrom": 2.246, "share_of_its_oxygens_on_Si": 0.4, "share_of_its_oxygens_on_Hf": 0.48}, "Ti": {"effective_coordination_number": 3.46, "oxygen_bond_angstrom": 1.82, "share_of_its_oxygens_on_Si": 0.11, "share_of_its_oxygens_on_Hf": 0.56}}, "Si_O_Si_bridges": 45, "oxygens_on_one_Si": 6, "O_O_bonds": 0}, "structure_from_the_learned_potentials": {"cell_angstrom": [10.5, 10.5, 29.0], "elements": "Si Si O O O O Si Si O Si Si Si O O Si O O O O O Si Si Si O Si Si O O Si Si O Si O O O O O Si Si O O O O O O O O O O O Si O Si O O O Si O O O Si O O O O O O O O Si Si O O O O O Hf Hf Hf O O O Hf O O O O O Hf O Hf O Hf O O O O Hf O O Hf O Hf Hf Hf O O Hf Hf O Hf O O O O O Hf O O O O O Hf Hf Hf O Hf O Hf O O O O O O Hf O O O O O Hf O Hf O O O Dy O O O O Ti Dy O O Ti Dy Dy O Dy O O O Dy", "tags": "111011101000100000101010100111110001000011100110010010100101111001100101112111111212122221212121122212221112112222121112212121122211112222221121111111111111111111111", "positions_angstrom": [[1.583, 10.189, 12.495], [8.082, 1.065, 9.217], [2.072, 5.794, 9.583], [2.651, 1.291, 7.185], [2.291, 0.659, 13.649], [0.253, 4.676, 12.523], [3.651, 8.054, 12.518], [8.625, 1.405, 6.075], [8.205, 5.036, 13.405], [2.862, 2.906, 7.115], [1.826, 6.92, 8.468], [10.411, 3.842, 6.026], [3.278, 6.451, 12.757], [6.499, 3.457, 7.349], [7.624, 4.631, 7.393], [4.256, 3.054, 6.194], [7.015, 5.874, 6.569], [8.949, 10.359, 5.653], [10.302, 6.37, 14.409], [7.37, 8.236, 5.527], [8.967, 0.146, 12.144], [3.783, 0.12, 7.222], [2.592, 4.303, 9.917], [3.461, 9.398, 6.191], [7.972, 7.771, 11.598], [7.291, 8.768, 8.733], [8.755, 1.414, 7.719], [9.311, 6.864, 11.877], [3.815, 4.898, 12.742], [7.736, 3.841, 10.133], [8.19, 1.024, 13.242], [6.811, 5.305, 12.592], [2.096, 7.242, 5.322], [6.136, 8.044, 7.843], [7.091, 1.838, 5.589], [2.158, 2.026, 16.16], [9.135, 4.276, 6.938], [0.604, 6.722, 5.809], [6.324, 7.329, 6.38], [3.176, 3.6, 8.574], [10.484, 10.078, 12.457], [2.156, 8.68, 12.96], [7.239, 2.382, 9.666], [7.843, 4.937, 8.957], [9.776, 2.42, 5.444], [7.589, 7.888, 10.04], [1.725, 8.344, 9.287], [1.421, 3.504, 6.609], [3.222, 7.095, 7.645], [9.204, 3.668, 10.725], [3.409, 7.758, 6.167], [8.639, 8.682, 7.774], [9.664, 5.792, 13.06], [4.869, 7.239, 5.658], [3.886, 8.436, 10.947], [10.0, 7.893, 5.544], [8.78, 8.806, 6.126], [2.204, 10.375, 10.97], [7.026, 10.352, 8.981], [6.769, 6.918, 12.34], [0.107, 3.428, 11.422], [6.595, 2.791, 16.201], [1.28, 3.479, 10.325], [5.224, 0.85, 6.998], [3.758, 9.966, 8.683], [7.092, 9.469, 16.189], [3.633, 4.371, 11.195], [0.204, 5.249, 5.189], [0.657, 6.54, 7.427], [2.897, 9.309, 9.927], [5.748, 2.313, 6.477], [8.972, 0.649, 10.531], [1.466, 5.956, 16.484], [3.647, 9.49, 19.898], [7.914, 2.493, 23.806], [2.512, 9.333, 16.19], [7.335, 6.056, 18.369], [4.722, 4.22, 19.728], [4.728, 7.72, 19.702], [8.6, 1.256, 17.137], [8.893, 2.427, 19.612], [2.664, 5.998, 23.799], [9.942, 7.79, 19.639], [10.355, 2.496, 23.749], [8.594, 4.388, 17.966], [7.916, 5.992, 23.801], [2.657, 9.497, 23.803], [10.309, 7.749, 21.792], [9.06, 7.745, 23.378], [5.971, 7.8, 18.059], [6.473, 9.493, 22.278], [6.184, 2.543, 20.076], [9.061, 0.742, 23.381], [6.001, 4.339, 18.184], [7.586, 4.24, 21.989], [6.18, 6.059, 20.108], [3.374, 0.698, 18.082], [3.807, 0.744, 23.379], [5.059, 0.743, 21.794], [7.588, 0.741, 21.992], [2.121, 5.982, 18.418], [5.06, 7.742, 21.792], [3.807, 7.746, 23.376], [3.81, 4.245, 23.38], [10.104, 0.798, 19.744], [6.894, 5.97, 16.264], [3.647, 2.473, 19.856], [1.224, 5.998, 22.272], [4.825, 0.72, 19.663], [3.292, 7.683, 18.198], [6.474, 5.992, 22.277], [7.587, 7.744, 21.99], [5.059, 4.243, 21.796], [10.311, 0.744, 21.793], [3.637, 5.928, 19.92], [10.356, 5.997, 23.746], [2.222, 9.414, 18.394], [3.39, 4.21, 17.955], [0.978, 2.467, 20.118], [2.337, 7.748, 21.984], [2.338, 0.747, 21.987], [6.182, 9.436, 20.086], [6.472, 2.49, 22.279], [7.291, 2.594, 18.148], [1.221, 9.498, 22.273], [6.264, 0.749, 18.231], [2.254, 2.484, 18.348], [10.351, 9.498, 23.748], [1.224, 2.496, 22.275], [2.662, 2.497, 23.804], [8.552, 7.682, 18.057], [8.898, 9.697, 19.505], [8.89, 5.995, 19.871], [10.474, 0.502, 15.164], [5.098, 9.493, 23.746], [9.06, 4.241, 23.376], [5.104, 2.493, 23.752], [5.106, 5.997, 23.752], [7.909, 9.493, 23.811], [2.338, 4.246, 21.989], [0.76, 4.125, 18.152], [9.957, 4.237, 19.682], [10.31, 4.242, 21.79], [7.296, 9.41, 18.203], [4.149, 6.431, 15.717], [0.932, 9.573, 20.118], [8.085, 9.237, 12.193], [9.962, 5.158, 16.28], [10.241, 3.214, 15.532], [0.754, 0.808, 18.062], [3.062, 4.043, 13.853], [0.815, 7.802, 18.246], [10.326, 1.531, 16.439], [5.154, 4.509, 16.085], [5.404, 4.912, 13.342], [4.772, 0.655, 15.26], [3.078, 0.468, 15.487], [2.287, 7.301, 15.083], [7.109, 0.925, 15.174], [6.745, 4.441, 11.246], [1.32, 2.732, 14.072], [0.909, 5.945, 20.093], [4.648, 8.428, 13.701], [0.31, 2.135, 12.299], [5.824, 7.778, 15.531]]}, "structure_after_r2SCAN": {"cell_angstrom": [10.5, 10.5, 29.0], "elements": "Si Si O O O O Si Si O Si Si Si O O Si O O O O O Si Si Si O Si Si O O Si Si O Si O O O O O Si Si O O O O O O O O O O O Si O Si O O O Si O O O Si O O O O O O O O Si Si O O O O O Hf Hf Hf O O O Hf O O O O O Hf O Hf O Hf O O O O Hf O O Hf O Hf Hf Hf O O Hf Hf O Hf O O O O O Hf O O O O O Hf Hf Hf O Hf O Hf O O O O O O Hf O O O O O Hf O Hf O O O Dy O O O O Ti Dy O O Ti Dy Dy O Dy O O O Dy", "tags": "111011101000100000101010100111110001000011100110010010100101111001100101112111111212122221212121122212221112112222121112212121122211112222221121111111111111111111111", "positions_angstrom": [[1.572, 10.182, 12.392], [8.079, 1.061, 9.192], [2.066, 5.801, 9.594], [2.651, 1.291, 7.185], [2.212, 0.675, 13.526], [0.337, 4.66, 12.361], [3.631, 8.039, 12.346], [8.625, 1.405, 6.075], [8.341, 5.009, 13.326], [2.862, 2.906, 7.115], [1.826, 6.92, 8.468], [10.411, 3.842, 6.026], [3.26, 6.44, 12.626], [6.499, 3.457, 7.349], [7.624, 4.631, 7.393], [4.256, 3.054, 6.194], [7.015, 5.874, 6.569], [8.949, 10.359, 5.653], [10.349, 6.476, 14.147], [7.37, 8.236, 5.527], [8.993, 0.142, 12.038], [3.783, 0.12, 7.222], [2.601, 4.308, 9.894], [3.461, 9.398, 6.191], [8.004, 7.762, 11.542], [7.291, 8.768, 8.733], [8.755, 1.414, 7.719], [9.335, 6.806, 11.64], [3.868, 4.925, 12.653], [7.747, 3.818, 10.103], [8.14, 1.058, 13.035], [6.905, 5.294, 12.586], [2.096, 7.242, 5.322], [6.136, 8.044, 7.843], [7.091, 1.838, 5.589], [1.931, 2.023, 15.887], [9.135, 4.276, 6.938], [0.604, 6.722, 5.809], [6.324, 7.329, 6.38], [3.176, 3.6, 8.574], [10.486, 10.023, 12.311], [2.158, 8.666, 12.827], [7.223, 2.364, 9.662], [7.843, 4.937, 8.957], [9.776, 2.42, 5.444], [7.516, 7.86, 10.023], [1.653, 8.368, 9.215], [1.421, 3.504, 6.609], [3.222, 7.095, 7.645], [9.245, 3.649, 10.598], [3.409, 7.758, 6.167], [8.639, 8.682, 7.774], [9.754, 5.799, 12.841], [4.869, 7.239, 5.658], [3.823, 8.346, 10.768], [10.0, 7.893, 5.544], [8.78, 8.806, 6.126], [2.214, 10.389, 10.887], [7.026, 10.352, 8.981], [6.876, 6.91, 12.396], [0.123, 3.373, 11.306], [6.305, 2.712, 15.79], [1.328, 3.414, 10.255], [5.224, 0.85, 6.998], [3.758, 9.966, 8.683], [6.923, 9.368, 15.804], [3.674, 4.345, 11.14], [0.204, 5.249, 5.189], [0.657, 6.54, 7.427], [2.848, 9.3, 9.852], [5.748, 2.313, 6.477], [9.029, 0.62, 10.43], [1.279, 5.72, 16.115], [3.364, 9.406, 19.456], [7.597, 2.392, 23.372], [2.247, 9.24, 15.879], [7.073, 5.941, 17.947], [4.445, 4.113, 19.301], [4.449, 7.61, 19.268], [8.333, 1.224, 16.672], [8.595, 2.308, 19.188], [2.347, 5.897, 23.366], [9.668, 7.677, 19.196], [10.038, 2.395, 23.315], [8.333, 4.268, 17.546], [7.599, 5.891, 23.367], [2.34, 9.396, 23.369], [9.992, 7.648, 21.358], [8.743, 7.644, 22.944], [5.707, 7.681, 17.622], [6.156, 9.392, 21.844], [5.888, 2.44, 19.641], [8.744, 0.641, 22.947], [5.733, 4.251, 17.771], [7.27, 4.139, 21.555], [5.885, 5.961, 19.68], [3.123, 0.588, 17.593], [3.49, 0.643, 22.945], [4.743, 0.642, 21.36], [7.272, 0.64, 21.559], [1.856, 5.856, 18.041], [4.743, 7.641, 21.358], [3.491, 7.645, 22.942], [3.493, 4.144, 22.946], [9.801, 0.695, 19.324], [6.748, 5.818, 15.856], [3.364, 2.34, 19.438], [0.907, 5.897, 21.839], [4.563, 0.614, 19.222], [2.995, 7.56, 17.806], [6.157, 5.891, 21.844], [7.271, 7.643, 21.557], [4.743, 4.142, 21.362], [9.994, 0.643, 21.359], [3.353, 5.818, 19.532], [10.04, 5.896, 23.312], [1.921, 9.291, 18.0], [3.118, 4.111, 17.585], [0.669, 2.365, 19.716], [2.021, 7.648, 21.55], [2.022, 0.646, 21.553], [5.884, 9.33, 19.66], [6.156, 2.389, 21.845], [7.01, 2.509, 17.706], [0.904, 9.397, 21.839], [6.009, 0.64, 17.8], [1.953, 2.409, 17.978], [10.035, 9.397, 23.314], [0.907, 2.396, 21.841], [2.346, 2.396, 23.37], [8.284, 7.573, 17.646], [8.618, 9.596, 19.071], [8.594, 5.882, 19.447], [10.31, 0.297, 14.895], [4.782, 9.392, 23.312], [8.744, 4.141, 22.942], [4.788, 2.392, 23.318], [4.789, 5.896, 23.318], [7.592, 9.392, 23.377], [2.022, 4.145, 21.555], [0.468, 3.997, 17.762], [9.649, 4.119, 19.266], [9.993, 4.142, 21.356], [7.025, 9.286, 17.798], [3.985, 6.436, 15.388], [0.625, 9.446, 19.691], [8.134, 9.215, 12.14], [9.719, 5.038, 15.875], [10.094, 3.133, 15.107], [0.489, 0.717, 17.676], [3.2, 4.038, 13.805], [0.525, 7.682, 17.777], [10.093, 1.445, 16.035], [4.86, 4.437, 15.69], [5.446, 4.96, 13.266], [4.59, 0.533, 15.032], [2.932, 0.411, 15.417], [2.055, 7.243, 14.86], [6.877, 0.829, 14.827], [6.806, 4.428, 11.25], [1.376, 2.775, 13.885], [0.598, 5.856, 19.672], [4.753, 8.483, 13.352], [0.26, 2.089, 12.193], [5.755, 7.64, 15.116]]}, "notes_on_the_results": {"known_limit": "Where our DFT code holds a lanthanide's 4f shell in the core, it uses pslibrary's PAW files with an added f projector. That projector was set by agreement with VASP, so a repeat in VASP isn't wholly independent. "}, "run_times": ["melt and quench of 2 cells with the learned potential PET-MAD, 64 runs (165 atoms): 1,990 to 5,839 s each on 4 vCPUs (AMD EPYC, Intel Xeon).", "r²SCAN relaxation in our DFT code, 128 runs (165 atoms): 114 to 1,464 s each on 16 vCPUs (AMD EPYC, Intel Xeon).", "HSE06 single point in our DFT code, 4 runs (165 atoms): 517 to 882 s each on 16 vCPUs (AMD EPYC)."]}